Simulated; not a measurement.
{"formula": "BiCdO2Cl", "space_group": "P2_1/m", "property": "the gap and the moments in HISS, a hybrid with two range separations", "method": {"name": "a middle-range hybrid, starting from the crystal as relaxed in r²SCAN+rVV10", "program": "dft", "run_in": "HISS", "in_general": "HISS has exact exchange only at middle range (Lucero et al., 2012). Spin–orbit coupling and zero-point motion are left out. Allowing for those, in our tests it usually beat HSE06 in main-group semiconductors above 1.5 eV (tetrahedral ones mostly within 0.3), copper and silver halides, and wide-gap ionic crystals, though there it stays too narrow. Narrower gaps were too wide, and transition-metal oxides' by up to 3 eV. The DFT code gives the levels and the moments, and our own scripts find the band edges among them.", "caveats": ["Spin–orbit coupling, which is left out, may narrow this gap. In our tests on 266 insulators with bismuth, pooled over methods from PBE and r²SCAN to hybrids and G₀W₀, it took 0.45 eV off the gap in the median, and up to 1.7.", "The authors of HISS fitted its three parameters partly to the band gaps of a small set of solids, and this crystal may have been among them."]}, "notes": ["The DFT code calculated the crystal as relaxed in r²SCAN+rVV10, with no atom moved, in HISS, which has exact exchange only at middle range, on PBE: at most 36%, where two electrons are 0.8 Å apart, and none where they meet or are far apart."], "structure": {"cell": {"a": 6.035, "b": 4.132, "c": 7.586, "beta": 101.66}, "sites": [["Bi", "2e", 0.193, 0.25, 0.406], ["Cd", "2e", 0.1616, 0.25, 0.9083], ["O", "2e", 0.956, 0.25, 0.5921], ["O", "2e", 0.9876, 0.25, 0.1467], ["Cl", "2e", 0.5448, 0.25, 0.8171]], "relaxed_in": "r²SCAN+rVV10", "starting_structure": "a measured one from the Crystallography Open Database"}, "values": {"band_gap_by_HISS_in_eV": 4.73, "excess_of_the_least_direct_gap_over_the_band_gap_by_HISS_in_eV": 0.11}, "notes_on_the_results": {"notes": ["Band gap (HISS): 4.73 eV, indirect, from a point near k = (0.19, 0, 0.23) to the zone-boundary point k = (0, 0, 0.5). At their nearest, the two edges' k-points lie 0.28 Å⁻¹ apart. The least direct gap is 4.84 eV, at the zone-boundary point k = (0, 0, 0.5). Spin–orbit coupling, which is left out, may narrow this gap. In our tests on 266 insulators with bismuth, pooled over methods from PBE and r²SCAN to hybrids and G₀W₀, it took 0.45 eV off the gap in the median, and up to 1.7. r²SCAN+rVV10's own gap is 3.47 eV, and its least direct gap is 3.57 eV. Here k is in the reciprocal axes of the conventional cell."]}, "run_times": {"this_calculation": ["HISS single point with band energies (10 atoms, 45 k-points, bands at 11 k-points): 2.0 min on 16 vCPUs (Intel Xeon)."]}}